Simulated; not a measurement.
{"formula": "La2Ir5Si4", "space_group": "Fmmm", "property": "plasma frequency and Fermi velocity", "method": {"name": "r²SCAN", "program": "The DFT code and BoltzTraP2 26.3.1", "known_error": "In our tests on 28 metals, its plasma frequencies missed the measured ones by 13% in the median and were mostly too high, most of all in the magnets Fe and FeSn, at 1.7 and 2.6 times the measured."}, "notes": ["BoltzTraP2 interpolated the bands from 1323 irreducible k-points. The sums over the Fermi surface are at 300 K, without spin–orbit coupling. The plasma frequency is Drude's, unscreened. All electrons are taken to have one mean free path λ, which isn't calculated. Correlations that make electrons heavier are left out."], "values": {"plasma_frequency_eV": 4.07, "rms_fermi_velocity_1e5_m_per_s": 5.18, "resistivity_times_mean_free_path_1e-16_ohm_m2": 17.5, "lowest_plasma_frequency_eV": 2.56, "highest_plasma_frequency_eV": 6.01, "resistivity_times_mean_free_path_along_best_axis_1e-16_ohm_m2": 9.29, "resistivity_times_mean_free_path_along_worst_axis_1e-16_ohm_m2": 32.4}, "structure": {"cell": {"a": 5.656, "b": 9.888, "c": 14.053}, "sites": [["La", "8i", 0, 0, 0.37], ["Ir", "4a", 0, 0, 0], ["Ir", "8e", 0.25, 0.25, 0], ["Ir", "8f", 0.25, 0.25, 0.25], ["Si", "16m", 0, 0.1608, 0.129]], "relaxed_in": "r²SCAN", "starting_structure": "a calculated one from the Alexandria database"}, "ground_state": {"method": "r²SCAN", "program": "dft", "energy_above_hull_meV_per_atom": 89, "magnetic_order": "none"}, "notes_on_the_results": {"notes": ["The plasma frequency is 6.01 eV along c, 2.64 along b and 2.56 along a, with a root mean square of 4.07. On their own k-mesh, these sums have 0.42 states per eV and atom at the Fermi level.", "The resistivity times λ is 9.29 × 10⁻¹⁶ Ω m² along c, 30.5 along b and 32.4 along a, with a harmonic mean of 17.5."]}, "run_times": {"this_property": ["r²SCAN single point with band energies, 7 runs (11 atoms, 240 k-points): from 11 s (bands at 95 k-points) to 44 s (bands at 320 k-points) on 16 vCPUs, summing to 2.6 min.", "BoltzTraP2, band interpolation and Boltzmann transport, 4 runs (11 atoms, 5 bands): from 4 s (95 irreducible k-points) to 12 s (1,323 irreducible k-points) on 4 vCPUs (AMD EPYC), summing to 27 s.", "Together these used 43 vCPU-minutes."]}}